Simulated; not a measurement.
{"series": "elimination from an adsorbed fragment, as the reaction changes (crystal: Si; face: (110); cover of the other sites: H; site: two bonded surface atoms)", "what_changes": "the reaction", "about": "These values are gathered from the members' own records, and the series may have further members that aren't given here. A pair of members is compared in the methods that have both. The methods disagree on it if two put it in opposite orders, each by more than any stated margin, and it's otherwise too close to tell if one is within that margin. Signs are counted likewise. A percentage is null where the mean size is within the margin. Agreement between methods doesn't show that they're right.", "quantities": [{"quantity": "the barrier from the lowest earlier minimum on the surface to the saddle, in eV", "methods_and_checks": ["Plane-wave PAW DFT on slabs in the DFT code, with no zero-point terms. A learned potential proposed the structures, r²SCAN+rVV10 converged them, and any other method is a single point on those. This sort of step hasn't been checked against measurements. Where 17 of our saddles' energies from the gas were set against experiments, mostly for small molecules on silicon and metals, r²SCAN+rVV10 was off by 0.38 eV on average (70% of their mean size), and too low in 16. On the same structures the error was 0.30 eV (55%) in rev-vdW-DF2, 0.28 eV (51%) in RPBE. RPBE has no dispersion term, so can put a state that dispersion binds, as it does a large adsorbed molecule, far too high. The methods' agreement is therefore also counted without it. A value “on a cluster” is a hybrid's on the slab, corrected to the named method on a cluster that is cut from it, and so isn't independent of that hybrid's."], "members": [{"member": "GeH₃* + H* → GeH₂* + H₂(g), at two bonded surface atoms (Si–GeH₃ and Si–H)", "note": "Its own record lists a doubt.", "r²SCAN+rVV10": 2.39, "HSE06-D3(BJ)": 2.36, "rev-vdW-DF2": 2.1, "RPBE": 2.19, "ωB97M-V on a cluster": 2.69}, {"member": "GeH₃* → GeH* + H₂(g), at two bonded surface atoms (Si–GeH₃ and Si–H)", "note": "Only a part of the step has a saddle."}, {"member": "Ge₂H₅* → GeH* + GeH₄(g), at two bonded surface atoms (Si–Ge₂H₅ and Si–H)", "r²SCAN+rVV10": 1.55, "CCSD(T) on a cluster": 1.69, "HSE06-D3(BJ)": 1.6, "rev-vdW-DF2": 1.43, "RPBE": 1.47, "ωB97M-V": 1.66}, {"member": "SiH₂CH₃* → SiH* + CH₄(g), at two bonded surface atoms (Si–SiH₂CH₃ and Si–H)", "r²SCAN+rVV10": 2.76, "CCSD(T) on a cluster": 2.92, "HSE06-D3(BJ)": 2.8, "rev-vdW-DF2": 2.58, "RPBE": 2.63, "ωB97M-V": 2.94}, {"member": "SiH₂Cl* + H* → SiH₂* + HCl(g), at two bonded surface atoms (Si–SiH₂Cl and Si–H)", "note": "Its own record lists a doubt.", "r²SCAN+rVV10": 2.81, "CCSD(T) on a cluster": 3.24, "HSE06-D3(BJ)": 2.88, "rev-vdW-DF2": 2.69, "RPBE": 2.68, "ωB97M-V": 3.22}, {"member": "SiH₂Cl* → SiH* + HCl(g), at two bonded surface atoms (Si–SiH₂Cl and Si–H)", "r²SCAN+rVV10": 2.75, "CCSD(T) on a cluster": 3.12, "HSE06-D3(BJ)": 2.76, "rev-vdW-DF2": 2.49, "RPBE": 2.53, "ωB97M-V": 3.1}, {"member": "SiH₃* + H* → SiH₂* + H₂(g), at two bonded surface atoms (Si–SiH₃ and Si–H)", "note": "Its own record lists a doubt.", "r²SCAN+rVV10": 2.65, "HSE06-D3(BJ)": 2.63, "rev-vdW-DF2": 2.39, "RPBE": 2.47, "ωB97M-V on a cluster": 3.04}, {"member": "SiH₃* → SiH* + H₂(g), at two bonded surface atoms (Si–SiH₃ and Si–H)", "note": "Only a part of the step has a saddle."}, {"member": "Si₂H₅* → SiH* + SiH₄(g), at two bonded surface atoms (Si–Si₂H₅ and Si–H)", "note": "The path rises with no saddle."}, {"member": "SnH₃* → SnH* + H₂(g), at two bonded surface atoms (Si–SnH₃ and Si–H)", "note": "Its own record lists a doubt.", "r²SCAN+rVV10": 1.36, "CCSD(T) on a cluster": 1.52, "HSE06-D3(BJ)": 1.41, "rev-vdW-DF2": 1.17, "RPBE": 1.22, "ωB97M-V": 1.59}], "agreement": {"margin": 0.03, "all methods but RPBE and ωB97M-V on a cluster and CCSD(T) on a cluster": {"on_each_member's_sign": {"agree": 7, "disagree": 0}, "on_each_pair's_order": {"agree": 20, "disagree": 1}}, "all methods": {"on_each_member's_sign": {"agree": 7, "disagree": 0}, "on_each_pair's_order": {"agree": 20, "disagree": 1}}, "HSE06-D3(BJ) against r²SCAN+rVV10": {"on_each_member's_sign": {"agree": 7, "disagree": 0}, "on_each_pair's_order": {"agree": 20, "disagree": 0, "too_close_to_tell": 1}, "mean_difference": 0.0243, "mean_absolute_difference_as_percent_of_the_mean_size": 1.7, "mean_absolute_difference_in_changes_between_members_as_percent_of_their_mean_size": 6.7}, "rev-vdW-DF2 against r²SCAN+rVV10": {"on_each_member's_sign": {"agree": 7, "disagree": 0}, "on_each_pair's_order": {"agree": 20, "disagree": 0, "too_close_to_tell": 1}, "mean_difference": -0.203, "mean_absolute_difference_as_percent_of_the_mean_size": 8.7, "mean_absolute_difference_in_changes_between_members_as_percent_of_their_mean_size": 12.2}, "ωB97M-V against r²SCAN+rVV10": {"on_each_member's_sign": {"agree": 5, "disagree": 0}, "on_each_pair's_order": {"agree": 9, "disagree": 0, "too_close_to_tell": 1}, "mean_difference": 0.256, "mean_absolute_difference_as_percent_of_the_mean_size": 11.4, "mean_absolute_difference_in_changes_between_members_as_percent_of_their_mean_size": 18.7}, "RPBE against r²SCAN+rVV10": {"on_each_member's_sign": {"agree": 7, "disagree": 0}, "on_each_pair's_order": {"agree": 20, "disagree": 0, "too_close_to_tell": 1}, "mean_difference": -0.154, "mean_absolute_difference_as_percent_of_the_mean_size": 6.6, "mean_absolute_difference_in_changes_between_members_as_percent_of_their_mean_size": 8.6}, "CCSD(T) on a cluster against r²SCAN+rVV10": {"on_each_member's_sign": {"agree": 5, "disagree": 0}, "on_each_pair's_order": {"agree": 9, "disagree": 0, "too_close_to_tell": 1}, "mean_difference": 0.252, "mean_absolute_difference_as_percent_of_the_mean_size": 11.2, "mean_absolute_difference_in_changes_between_members_as_percent_of_their_mean_size": 19.2}, "ωB97M-V on a cluster against r²SCAN+rVV10": {"on_each_member's_sign": {"agree": 2, "disagree": 0}, "on_each_pair's_order": {"agree": 1, "disagree": 0}, "mean_difference": 0.345, "mean_absolute_difference_as_percent_of_the_mean_size": 13.7, "mean_absolute_difference_in_changes_between_members_as_percent_of_their_mean_size": 34.6}}}, {"quantity": "the largest rise on the whole way from the reactants to the products, any desorption included, in eV", "methods_and_checks": ["Plane-wave PAW DFT on slabs in the DFT code, with no zero-point terms. A learned potential proposed the structures, r²SCAN+rVV10 converged them, and any other method is a single point on those. This sort of step hasn't been checked against measurements. Where 17 of our saddles' energies from the gas were set against experiments, mostly for small molecules on silicon and metals, r²SCAN+rVV10 was off by 0.38 eV on average (70% of their mean size), and too low in 16. On the same structures the error was 0.30 eV (55%) in rev-vdW-DF2, 0.28 eV (51%) in RPBE. RPBE has no dispersion term, so can put a state that dispersion binds, as it does a large adsorbed molecule, far too high. The methods' agreement is therefore also counted without it. A value “on a cluster” is a hybrid's on the slab, corrected to the named method on a cluster that is cut from it, and so isn't independent of that hybrid's."], "members": [{"member": "GeH₃* + H* → GeH₂* + H₂(g), at two bonded surface atoms (Si–GeH₃ and Si–H)", "note": "Its own record lists a doubt.", "r²SCAN+rVV10": 2.39, "HSE06-D3(BJ)": 2.41, "rev-vdW-DF2": 2.1, "RPBE": 2.19, "ωB97M-V on a cluster": 2.69}, {"member": "GeH₃* → GeH* + H₂(g), at two bonded surface atoms (Si–GeH₃ and Si–H)", "note": "Its own record lists a doubt. One of its bonds parts where no saddle was located, so its value may be too low.", "r²SCAN+rVV10": 1.71, "CCSD(T) on a cluster": 1.89, "HSE06-D3(BJ)": 1.75, "rev-vdW-DF2": 1.53, "RPBE": 1.6, "ωB97M-V": 1.85}, {"member": "Ge₂H₅* → GeH* + GeH₄(g), at two bonded surface atoms (Si–Ge₂H₅ and Si–H)", "r²SCAN+rVV10": 1.69, "CCSD(T) on a cluster": 1.83, "HSE06-D3(BJ)": 1.74, "rev-vdW-DF2": 1.43, "RPBE": 1.47, "ωB97M-V": 1.77}, {"member": "SiH₂CH₃* → SiH* + CH₄(g), at two bonded surface atoms (Si–SiH₂CH₃ and Si–H)", "r²SCAN+rVV10": 2.76, "CCSD(T) on a cluster": 2.92, "HSE06-D3(BJ)": 2.8, "rev-vdW-DF2": 2.58, "RPBE": 2.63, "ωB97M-V": 2.94}, {"member": "SiH₂Cl* + H* → SiH₂* + HCl(g), at two bonded surface atoms (Si–SiH₂Cl and Si–H)", "note": "Its own record lists a doubt.", "r²SCAN+rVV10": 2.81, "CCSD(T) on a cluster": 3.24, "HSE06-D3(BJ)": 2.88, "rev-vdW-DF2": 2.69, "RPBE": 2.68, "ωB97M-V": 3.22}, {"member": "SiH₂Cl* → SiH* + HCl(g), at two bonded surface atoms (Si–SiH₂Cl and Si–H)", "r²SCAN+rVV10": 3.03, "CCSD(T) on a cluster": 3.12, "HSE06-D3(BJ)": 2.96, "rev-vdW-DF2": 2.73, "RPBE": 2.53, "ωB97M-V": 3.1}, {"member": "SiH₃* + H* → SiH₂* + H₂(g), at two bonded surface atoms (Si–SiH₃ and Si–H)", "note": "Its own record lists a doubt.", "r²SCAN+rVV10": 2.65, "HSE06-D3(BJ)": 2.63, "rev-vdW-DF2": 2.39, "RPBE": 2.47, "ωB97M-V on a cluster": 3.04}, {"member": "SiH₃* → SiH* + H₂(g), at two bonded surface atoms (Si–SiH₃ and Si–H)", "note": "Its own record lists a doubt.", "r²SCAN+rVV10": 2.18, "CCSD(T) on a cluster": 2.29, "HSE06-D3(BJ)": 2.15, "rev-vdW-DF2": 1.97, "RPBE": 2.0, "ωB97M-V": 2.25}, {"member": "Si₂H₅* → SiH* + SiH₄(g), at two bonded surface atoms (Si–Si₂H₅ and Si–H)", "note": "No saddle was found.", "r²SCAN+rVV10": 2.15, "CCSD(T) on a cluster": 2.28, "HSE06-D3(BJ)": 2.21, "rev-vdW-DF2": 1.92, "RPBE": 1.69, "ωB97M-V": 2.22}, {"member": "SnH₃* → SnH* + H₂(g), at two bonded surface atoms (Si–SnH₃ and Si–H)", "note": "Its own record lists a doubt.", "r²SCAN+rVV10": 1.36, "CCSD(T) on a cluster": 1.52, "HSE06-D3(BJ)": 1.41, "rev-vdW-DF2": 1.17, "RPBE": 1.22, "ωB97M-V": 1.59}], "agreement": {"margin": 0.03, "all methods but RPBE and ωB97M-V on a cluster and CCSD(T) on a cluster": {"on_each_member's_sign": {"agree": 10, "disagree": 0}, "on_each_pair's_order": {"agree": 42, "disagree": 2, "too_close_to_tell": 1}}, "all methods": {"on_each_member's_sign": {"agree": 10, "disagree": 0}, "on_each_pair's_order": {"agree": 41, "disagree": 3, "too_close_to_tell": 1}}, "HSE06-D3(BJ) against r²SCAN+rVV10": {"on_each_member's_sign": {"agree": 10, "disagree": 0}, "on_each_pair's_order": {"agree": 43, "disagree": 0, "too_close_to_tell": 2}, "mean_difference": 0.021, "mean_absolute_difference_as_percent_of_the_mean_size": 2.0, "mean_absolute_difference_in_changes_between_members_as_percent_of_their_mean_size": 7.8}, "rev-vdW-DF2 against r²SCAN+rVV10": {"on_each_member's_sign": {"agree": 10, "disagree": 0}, "on_each_pair's_order": {"agree": 43, "disagree": 0, "too_close_to_tell": 2}, "mean_difference": -0.222, "mean_absolute_difference_as_percent_of_the_mean_size": 9.8, "mean_absolute_difference_in_changes_between_members_as_percent_of_their_mean_size": 10.1}, "ωB97M-V against r²SCAN+rVV10": {"on_each_member's_sign": {"agree": 8, "disagree": 0}, "on_each_pair's_order": {"agree": 25, "disagree": 1, "too_close_to_tell": 2}, "mean_difference": 0.156, "mean_absolute_difference_as_percent_of_the_mean_size": 7.1, "mean_absolute_difference_in_changes_between_members_as_percent_of_their_mean_size": 17.4}, "RPBE against r²SCAN+rVV10": {"on_each_member's_sign": {"agree": 10, "disagree": 0}, "on_each_pair's_order": {"agree": 41, "disagree": 2, "too_close_to_tell": 2}, "mean_difference": -0.225, "mean_absolute_difference_as_percent_of_the_mean_size": 9.9, "mean_absolute_difference_in_changes_between_members_as_percent_of_their_mean_size": 21.6}, "CCSD(T) on a cluster against r²SCAN+rVV10": {"on_each_member's_sign": {"agree": 8, "disagree": 0}, "on_each_pair's_order": {"agree": 25, "disagree": 1, "too_close_to_tell": 2}, "mean_difference": 0.175, "mean_absolute_difference_as_percent_of_the_mean_size": 7.9, "mean_absolute_difference_in_changes_between_members_as_percent_of_their_mean_size": 13.9}, "ωB97M-V on a cluster against r²SCAN+rVV10": {"on_each_member's_sign": {"agree": 2, "disagree": 0}, "on_each_pair's_order": {"agree": 1, "disagree": 0}, "mean_difference": 0.345, "mean_absolute_difference_as_percent_of_the_mean_size": 13.7, "mean_absolute_difference_in_changes_between_members_as_percent_of_their_mean_size": 34.6}}}, {"quantity": "the reaction energy, in eV", "methods_and_checks": ["Plane-wave PAW DFT on slabs in the DFT code, with no zero-point terms. A learned potential proposed the structures, r²SCAN+rVV10 converged them, and any other method is a single point on those. This sort of step hasn't been checked against measurements. Where 17 of our saddles' energies from the gas were set against experiments, mostly for small molecules on silicon and metals, r²SCAN+rVV10 was off by 0.38 eV on average (70% of their mean size), and too low in 16. On the same structures the error was 0.30 eV (55%) in rev-vdW-DF2, 0.28 eV (51%) in RPBE. RPBE has no dispersion term, so can put a state that dispersion binds, as it does a large adsorbed molecule, far too high. The methods' agreement is therefore also counted without it. A value “on a cluster” is a hybrid's on the slab, corrected to the named method on a cluster that is cut from it, and so isn't independent of that hybrid's."], "members": [{"member": "GeH₃* + H* → GeH₂* + H₂(g), at two bonded surface atoms (Si–GeH₃ and Si–H)", "note": "Its own record lists a doubt.", "r²SCAN+rVV10": 1.55, "HSE06-D3(BJ)": 1.63, "rev-vdW-DF2": 1.45, "RPBE": 1.29}, {"member": "GeH₃* → GeH* + H₂(g), at two bonded surface atoms (Si–GeH₃ and Si–H)", "note": "Its own record lists a doubt.", "r²SCAN+rVV10": 1.39, "CCSD(T) on a cluster": 1.51, "HSE06-D3(BJ)": 1.39, "rev-vdW-DF2": 1.08, "RPBE": 1.03, "ωB97M-V": 1.5}, {"member": "Ge₂H₅* → GeH* + GeH₄(g), at two bonded surface atoms (Si–Ge₂H₅ and Si–H)", "r²SCAN+rVV10": 1.69, "CCSD(T) on a cluster": 1.83, "HSE06-D3(BJ)": 1.74, "rev-vdW-DF2": 1.42, "RPBE": 1.15, "ωB97M-V": 1.77}, {"member": "SiH₂CH₃* → SiH* + CH₄(g), at two bonded surface atoms (Si–SiH₂CH₃ and Si–H)", "r²SCAN+rVV10": 1.89, "HSE06-D3(BJ)": 1.88, "rev-vdW-DF2": 1.66, "RPBE": 1.44, "ωB97M-V": 2.02}, {"member": "SiH₂Cl* + H* → SiH₂* + HCl(g), at two bonded surface atoms (Si–SiH₂Cl and Si–H)", "note": "Its own record lists a doubt.", "r²SCAN+rVV10": 2.48, "CCSD(T) on a cluster": 2.59, "HSE06-D3(BJ)": 2.52, "rev-vdW-DF2": 2.39, "RPBE": 2.04, "ωB97M-V": 2.65}, {"member": "SiH₂Cl* → SiH* + HCl(g), at two bonded surface atoms (Si–SiH₂Cl and Si–H)", "r²SCAN+rVV10": 2.98, "HSE06-D3(BJ)": 2.93, "rev-vdW-DF2": 2.69, "RPBE": 2.46, "ωB97M-V": 3.08}, {"member": "SiH₃* + H* → SiH₂* + H₂(g), at two bonded surface atoms (Si–SiH₃ and Si–H)", "note": "Its own record lists a doubt.", "r²SCAN+rVV10": 1.62, "HSE06-D3(BJ)": 1.71, "rev-vdW-DF2": 1.56, "RPBE": 1.38}, {"member": "SiH₃* → SiH* + H₂(g), at two bonded surface atoms (Si–SiH₃ and Si–H)", "note": "Its own record lists a doubt.", "r²SCAN+rVV10": 2.12, "HSE06-D3(BJ)": 2.12, "rev-vdW-DF2": 1.86, "RPBE": 1.8, "ωB97M-V": 2.27}, {"member": "Si₂H₅* → SiH* + SiH₄(g), at two bonded surface atoms (Si–Si₂H₅ and Si–H)", "r²SCAN+rVV10": 2.15, "CCSD(T) on a cluster": 2.28, "HSE06-D3(BJ)": 2.21, "rev-vdW-DF2": 1.92, "RPBE": 1.69, "ωB97M-V": 2.22}, {"member": "SnH₃* → SnH* + H₂(g), at two bonded surface atoms (Si–SnH₃ and Si–H)", "note": "Its own record lists a doubt.", "r²SCAN+rVV10": 0.58, "CCSD(T) on a cluster": 0.58, "HSE06-D3(BJ)": 0.55, "rev-vdW-DF2": 0.34, "RPBE": 0.28, "ωB97M-V": 0.69}], "agreement": {"margin": 0.03, "all methods but RPBE and CCSD(T) on a cluster": {"on_each_member's_sign": {"agree": 10, "disagree": 0}, "on_each_pair's_order": {"agree": 42, "disagree": 2, "too_close_to_tell": 1}}, "all methods": {"on_each_member's_sign": {"agree": 10, "disagree": 0}, "on_each_pair's_order": {"agree": 42, "disagree": 3}}, "HSE06-D3(BJ) against r²SCAN+rVV10": {"on_each_member's_sign": {"agree": 10, "disagree": 0}, "on_each_pair's_order": {"agree": 43, "disagree": 0, "too_close_to_tell": 2}, "mean_difference": 0.023, "mean_absolute_difference_as_percent_of_the_mean_size": 2.2, "mean_absolute_difference_in_changes_between_members_as_percent_of_their_mean_size": 7.6}, "rev-vdW-DF2 against r²SCAN+rVV10": {"on_each_member's_sign": {"agree": 10, "disagree": 0}, "on_each_pair's_order": {"agree": 42, "disagree": 1, "too_close_to_tell": 2}, "mean_difference": -0.208, "mean_absolute_difference_as_percent_of_the_mean_size": 11.3, "mean_absolute_difference_in_changes_between_members_as_percent_of_their_mean_size": 13.6}, "ωB97M-V against r²SCAN+rVV10": {"on_each_member's_sign": {"agree": 8, "disagree": 0}, "on_each_pair's_order": {"agree": 27, "disagree": 0, "too_close_to_tell": 1}, "mean_difference": 0.115, "mean_absolute_difference_as_percent_of_the_mean_size": 6.0, "mean_absolute_difference_in_changes_between_members_as_percent_of_their_mean_size": 4.8}, "RPBE against r²SCAN+rVV10": {"on_each_member's_sign": {"agree": 10, "disagree": 0}, "on_each_pair's_order": {"agree": 42, "disagree": 2, "too_close_to_tell": 1}, "mean_difference": -0.389, "mean_absolute_difference_as_percent_of_the_mean_size": 21.1, "mean_absolute_difference_in_changes_between_members_as_percent_of_their_mean_size": 17.1}, "CCSD(T) on a cluster against r²SCAN+rVV10": {"on_each_member's_sign": {"agree": 5, "disagree": 0}, "on_each_pair's_order": {"agree": 10, "disagree": 0}, "mean_difference": 0.1, "mean_absolute_difference_as_percent_of_the_mean_size": 6.0, "mean_absolute_difference_in_changes_between_members_as_percent_of_their_mean_size": 6.6}}}]}